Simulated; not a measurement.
{"formula": "YCl3", "space_group": "C2/m", "property": "relaxed structure and ground state", "method": {"name": "rev-vdW-DF2", "program": "VASP 6.6.1", "in_general": "The crystal is relaxed with density functional theory in VASP, a plane-wave PAW code, using rev-vdW-DF2, a nonlocal van der Waals functional, with spin. DFT starts from a learned potential's guess (PET-MAD or PET-OMat) where that lies near the starting structure, and from the starting structure too where the guess goes far. A few collinear magnetic orders are tried wherever a moment survives, and the relaxation keeps the starting symmetry unless such an order lowers it. All this is at 0 K, for perfectly ordered crystals, without zero-point energy, spin–orbit coupling or a Hubbard U. VASP gives the energies, forces and stresses, and our own optimiser moves the atoms and the cell, with the stress corrected for the finite cutoff."}, "structure": {"cell": {"a": 6.876, "b": 11.793, "c": 6.367, "beta": 111.03}, "sites": [["Y", "4g", 0, 0.167, 0], ["Cl", "4i", 0.2196, 0, 0.2525], ["Cl", "8j", 0.2401, 0.1775, 0.7556]], "relaxed_in": "rev-vdW-DF2", "starting_structure": "a measured one from the Crystallography Open Database", "before_relaxation": {"space_group": "C2/m", "cell": {"a": 6.92, "b": 11.94, "c": 6.44, "beta": 111}, "sites": [["Y", "4g", 0, 0.166, 0], ["Cl", "4i", 0.211, 0, 0.247], ["Cl", "8j", 0.229, 0.179, 0.76]]}}, "values": {"volume_Å3_per_atom": 30.12, "density_g_per_cm3": 2.69, "formation_energy_eV_per_atom": -2.478, "band_gap_eV": 4.48, "least_direct_gap_eV": 4.58, "magnetic_order": "none"}, "measured": ["Measured at an unlisted temperature: a = 6.920 Å, b = 11.940 Å, c = 6.440 Å and β = 111.00° (Templeton and Carter, Journal of Physical Chemistry 58, 940, 1954; COD 1528118). The relaxed volume is 3.0% smaller. In the measured cell, the relaxed fractional coordinates put every atom within 0.10 Å of its measured place."], "notes_on_the_results": {"notes": ["Relaxed YCl₃: space group C2/m, 8 atoms in the primitive cell, 30.12 Å³ per atom, 2.69 g/cm³", "Neighbours: Y has 6 Cl (2 at 2.64 and 4 at 2.65 Å) [YCl₆ octahedron, angles 83 to 93°]. Cl1 has 2 Y at 2.65 Å (96° apart). Cl2 has 2 Y at 2.64 and 2.65 Å (97° apart). The shortest Y–Y distance is 3.94 Å.", "The strongest bonds, judged by their lengths, form layers, and the shortest contact between those is Cl–Cl at 3.71 Å.", "Formation energy: −2.478 eV per atom, from hcp Y (space group P6_3/mmc) and Cl₂ molecules.", "Magnetism: no moments survive from a start with parallel spins.", "Band gap (rev-vdW-DF2): 4.48 eV, indirect, from Γ to the zone-boundary point k = (0, 1, 0). The least direct gap is 4.58 eV, at the zone-boundary point k = (0, 1, 0). Here k is in the reciprocal axes of the conventional cell."]}, "run_times": {"this_calculation": ["VASP, rev-vdW-DF2 single point (8 atoms, 3×3×3 k-mesh, spin-polarised, light settings): 47 s on 16 vCPUs (AMD EPYC).", "The learned potential PET-OMat, finite-difference Hessian to precondition DFT's relaxation, 2 runs (8 atoms): 10 to 11 s each on 4 vCPUs (AMD EPYC).", "VASP, rev-vdW-DF2 relaxation, 2 runs (8 atoms): 2.5 min (96 k-points, 3 steps) and 5.4 min (3×3×3 k-mesh, 8 steps) on 16 vCPUs (AMD EPYC).", "VASP, rev-vdW-DF2 single point with band energies (8 atoms, 36 k-points, bands at 108 k-points): 2.1 min on 16 vCPUs (AMD EPYC).", "Together these used 2.9 vCPU-hours."]}}